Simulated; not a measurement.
{"series": "Capture at the levels of La_Hf–Sc_Hf in Hf₀.₅Zr₀.₅O₂ in hafnia's polar orthorhombic form, with Hf and Zr in alternate (001) planes", "what_changes": "the charge", "about": "These values are gathered from the members' own records, and the series may have further members that aren't given here. A pair of members is compared in the methods that have both. The methods disagree on it if two put it in opposite orders, each by more than any stated margin, and it's otherwise too close to tell if one is within that margin. Signs are counted likewise. A percentage is null where the mean size is within the margin. Agreement between methods doesn't show that they're right.", "quantities": [{"quantity": "the level above the valence band, in eV", "methods_and_checks": ["DFT, in supercells of 120 to 224 sites, with the screened hybrid HSE06, r²SCAN with 1/ε∞ of exact exchange (DD-r²SCAN), the middle-range hybrid HISS and plain r²SCAN. Each has its own band edges and its own curves, along the line between the two charges' minima. A small v is a vacancy. HSE06's levels passed their lab check, missing 55 measured ones, mostly in Si, Ge and GaN, by 0.13 eV on average (10% of the gap), while HISS's and r²SCAN's failed it. HSE06's differences within a host missed by 0.14 eV, nearly their own mean size, its only three in oxides were about 0.4 eV too shallow, and no gate oxide or silicon nitride was checked."], "members": [{"member": "(+2/+1)", "note": "Its own record has further notes. It's outside the gap in r²SCAN. The search for starts, in HSE06 or r²SCAN, met a state well under its own lowest La_Hf–Sc_Hf(+2), at this charge or another, in which the host had rearranged further or another defect had formed. That state wasn't taken as a start. The search for starts, in HSE06 or r²SCAN, met a state well under its own lowest La_Hf–Sc_Hf(+1), at this charge or another, in which the host had rearranged further or another defect had formed. That state wasn't taken as a start.", "HSE06": 0.47, "DD-r²SCAN": 0.85, "HISS": 0.92}, {"member": "(+1/0)", "note": "Its own record has further notes. It's outside the gap in r²SCAN. The search for starts, in HSE06 or r²SCAN, met a state well under its own lowest La_Hf–Sc_Hf(+1), at this charge or another, in which the host had rearranged further or another defect had formed. That state wasn't taken as a start.", "HSE06": 0.49, "DD-r²SCAN": 0.88, "HISS": 0.98, "r²SCAN": -0.09}, {"member": "(0/-1)", "note": "-1 is never the stable charge. Its own record has further notes.", "HSE06": 1.56, "DD-r²SCAN": 1.74, "HISS": 2.14, "r²SCAN": 0.52}, {"member": "(-1/-2)", "note": "-1 is never the stable charge. Its own record has further notes.", "HSE06": 1.09, "DD-r²SCAN": 1.45, "HISS": 1.54}]}, {"quantity": "the mean of the two charges' relaxation energies, in eV", "methods_and_checks": ["DFT, in supercells of 120 to 224 sites, with the screened hybrid HSE06, r²SCAN with 1/ε∞ of exact exchange (DD-r²SCAN), the middle-range hybrid HISS and plain r²SCAN. Each has its own band edges and its own curves, along the line between the two charges' minima. A small v is a vacancy. These missed their lab check: 20 in HSE06, mostly in GaN, were too large by 0.17 eV on average (53% of their mean), as an offset and not a factor, though changes within a host were good to 28%."], "members": [{"member": "(+2/+1)", "note": "Its own record has further notes. HSE06's, DD-r²SCAN's, HISS's and r²SCAN's rest on an extended curve.", "HSE06": 1.27, "DD-r²SCAN": 1.26, "HISS": 1.39}, {"member": "(+1/0)", "note": "Its own record has further notes. HSE06's, DD-r²SCAN's and r²SCAN's rest on an extended curve.", "HSE06": 1.12, "HISS": 1.36}, {"member": "(0/-1)", "note": "-1 is never the stable charge. Its own record has further notes. HSE06's, DD-r²SCAN's, HISS's and r²SCAN's rest on an extended curve. In r²SCAN the relaxation energy of La_Hf–Sc_Hf(0) is from a calculated point that the curves leave out, where the carrier has partly spread.", "HSE06": 3.32, "DD-r²SCAN": 3.41, "HISS": 3.88}, {"member": "(-1/-2)", "note": "-1 is never the stable charge. Its own record has further notes. HSE06's and r²SCAN's rest on an extended curve.", "HSE06": 1.41, "DD-r²SCAN": 1.44, "HISS": 1.59, "r²SCAN": 1.12}]}, {"quantity": "the classical barrier to capturing an electron, in eV, where the level is in the gap and the curves give one under 2.5", "methods_and_checks": ["DFT, in supercells of 120 to 224 sites, with the screened hybrid HSE06, r²SCAN with 1/ε∞ of exact exchange (DD-r²SCAN), the middle-range hybrid HISS and plain r²SCAN. Each has its own band edges and its own curves, along the line between the two charges' minima. A small v is a vacancy. These missed their lab check: half of 16 in HSE06 were 0.12 to 2.3 eV where the measured activation energy is under 0.09, so a high one doesn't show that the real capture is slow."], "members": [{"member": "(+2/+1)", "note": "Its own record has further notes. HSE06's rests on an extended curve."}, {"member": "(+1/0)", "note": "Its own record has further notes. HSE06's is over 2.5."}, {"member": "(0/-1)", "note": "-1 is never the stable charge. Its own record has further notes. HSE06's, DD-r²SCAN's, HISS's and r²SCAN's rest on an extended curve.", "HSE06": 0.01, "DD-r²SCAN": 0.0, "HISS": 0.02, "r²SCAN": 0.0}, {"member": "(-1/-2)", "note": "-1 is never the stable charge. Its own record has further notes."}]}, {"quantity": "the classical barrier to capturing a hole, in eV, where the level is in the gap and the curves give one under 2.5", "methods_and_checks": ["DFT, in supercells of 120 to 224 sites, with the screened hybrid HSE06, r²SCAN with 1/ε∞ of exact exchange (DD-r²SCAN), the middle-range hybrid HISS and plain r²SCAN. Each has its own band edges and its own curves, along the line between the two charges' minima. A small v is a vacancy. These missed their lab check: half of 16 in HSE06 were 0.12 to 2.3 eV where the measured activation energy is under 0.09, so a high one doesn't show that the real capture is slow."], "members": [{"member": "(+2/+1)", "note": "Its own record has further notes. HSE06's, DD-r²SCAN's and HISS's rest on an extended curve.", "DD-r²SCAN": 0.02, "HISS": 0.03}, {"member": "(+1/0)", "note": "Its own record has further notes. HSE06's and DD-r²SCAN's rest on an extended curve.", "HSE06": 0.08, "DD-r²SCAN": 0.02, "HISS": 0.02}, {"member": "(0/-1)", "note": "-1 is never the stable charge. Its own record has further notes. r²SCAN's rests on an extended curve."}, {"member": "(-1/-2)", "note": "-1 is never the stable charge. Its own record has further notes. HSE06's, DD-r²SCAN's, HISS's and r²SCAN's rest on an extended curve.", "HSE06": 0.0, "DD-r²SCAN": 0.01, "HISS": 0.0, "r²SCAN": 0.06}]}]}